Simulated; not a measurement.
{"formula": "Na5V3F14", "space_group": "Cccm", "property": "electric field gradients and quadrupole couplings", "method": {"name": "r²SCAN+U (U = 1 eV on V)", "program": "dft", "known_error": "In our tests on 74 crystals, none a known magnet or with a U, 83 quadrupole couplings lay typically 10% from the measured ones, but small ones can be far off, and in four salts with nearly degenerate d orbitals Fe's Mössbauer splittings were mostly 1.6 to 3 times too large."}, "notes": ["The gradients are for atoms at rest. Vzz is the tensor's principal value of largest size. A coupling is the size of eQVzz/h, for the isotope's tabulated quadrupole moment Q (Stone, IAEA, INDC(NDS)-0833, 2021). A site's number counts its element's sites in the structure's order.", "The gradients are those of the magnetic state, whose order, uneven filling of the orbitals or slight distortion can give a site a gradient or an asymmetry that the structure's symmetry forbids. Where it makes a site's atoms differ, the largest is given. An NQR line leaves out the hyperfine field of that order, which would split it.", "The remaining notes are on the crystal's structure and ground state.", "The crystal's structure is within 0.1 Å of space group P4/mnc.", "In our tests on five chlorides and bromides, the gap in r²SCAN with a U was up to 1.5 eV too narrow. We have tested no fluoride, whose gap may be several eV too narrow.", "r²SCAN+U can choose the wrong magnetic order, or give one to a crystal that really has none.", "With a U, an order of the d orbitals can distort a crystal far more than it really does."], "caution": "Some of these results are doubtful; see the notes after them.", "structure": {"cell": {"a": 10.284, "b": 10.331, "c": 10.342}, "sites": [["Na", "4e", 0.25, 0.25, 0], ["Na", "8g", 0.2199, 0, 0.25], ["Na", "8h", 0, 0.2786, 0.25], ["V", "4c", 0, 0, 0], ["V", "4d", 0, 0.5, 0], ["V", "4f", 0.25, 0.75, 0], ["F", "8k", 0.25, 0.25, 0.3156], ["F", "8l", 0.0789, 0.6767, 0], ["F", "8l", 0.1778, 0.9256, 0], ["F", "16m", 0.0711, 0.1141, 0.1282], ["F", "16m", 0.1125, 0.4274, 0.1283]], "relaxed_in": "r²SCAN+U (U = 1 eV on V)", "starting_structure": "a calculated one from the Materials Cloud three-dimensional crystals database, as copied in the data set Massive Atomic Diversity"}, "values": {"sites": {"Na1": {"Vzz_1e21_V_per_m2": 0.26, "asymmetry": 0.2, "Vzz_axis": "along c", "isotope": "23Na", "quadrupole_coupling_size_MHz": 0.657, "highest_NQR_line_MHz": 0.331}, "Na2": {"Vzz_1e21_V_per_m2": 1.5, "asymmetry": 0.05, "Vzz_axis": "at 85° to its shortest bond (to F)", "isotope": "23Na", "quadrupole_coupling_size_MHz": 3.77, "highest_NQR_line_MHz": 1.88}, "Na3": {"Vzz_1e21_V_per_m2": 1.65, "asymmetry": 0.01, "Vzz_axis": "at 84° to its shortest bond (to F)", "isotope": "23Na", "quadrupole_coupling_size_MHz": 4.15, "highest_NQR_line_MHz": 2.08}, "V1": {"Vzz_1e21_V_per_m2": -8.51, "asymmetry": 0.19, "isotope": "51V", "quadrupole_coupling_size_MHz": 10.7, "highest_NQR_line_MHz": 2.28}, "V2": {"Vzz_1e21_V_per_m2": -7.12, "asymmetry": 0.22, "isotope": "51V", "quadrupole_coupling_size_MHz": 8.95, "highest_NQR_line_MHz": 1.91}, "V3": {"Vzz_1e21_V_per_m2": -9.77, "asymmetry": 0.39, "isotope": "51V", "quadrupole_coupling_size_MHz": 12.3, "highest_NQR_line_MHz": 2.59}, "F1": {"Vzz_1e21_V_per_m2": 4.68, "asymmetry": 0.81}, "F2": {"Vzz_1e21_V_per_m2": 7.45, "asymmetry": 0.12}, "F3": {"Vzz_1e21_V_per_m2": 7.56, "asymmetry": 0.23}, "F4": {"Vzz_1e21_V_per_m2": 5.59, "asymmetry": 0.48}, "F5": {"Vzz_1e21_V_per_m2": 5.68, "asymmetry": 0.45}}}, "ground_state": {"method": "r²SCAN+U", "program": "dft", "energy_above_hull_meV_per_atom": 10, "magnetic_order": "antiferromagnetic", "kind_of_order_is_decided_in_this_method": false}, "notes_on_the_results": {"notes": ["Where the asymmetry is near 1, Vzz's sign and axis say little.", "The remaining notes are on the crystal's structure and ground state.", "The crystal's relaxation began in space group P4/mnc with 44 atoms in the primitive cell, and didn't keep that symmetry.", "The magnetic order is undecided, since the lowest states are too close to rank with confidence.", "The electrons with a U may settle in several states, and this is the lowest that a search found in this cell."]}, "run_times": {"this_property": ["r²SCAN+U single point with electric field gradients (44 atoms, 72 k-points, spin-polarised): 80 s on 16 vCPUs (AMD EPYC)."]}}